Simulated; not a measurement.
{"material": "amorphous Sm₀.₉Zr₀.₁O₁.₅₅ on 4H-SiC", "family": "amorphous insulators on GaN and silicon carbide", "design": {"channel": "4H-SiC", "host": "Sm", "guest": "Zr", "share": 0.1, "nitrogen": 0}, "what": "one cell of amorphous Sm₀.₉Zr₀.₁O₁.₅₅", "formula": "Sm34Zr4O59", "method": "Quenched from the melt with the learned potential PET-MAD, which also gave the vibrations, and relaxed with its cell in r²SCAN (our DFT code). The gap with vibrations is from one snapshot, so its difference from the gap at rest is noisy. A gap is at Γ. It passes over one filled level for every 20 anions, and up to as many empty ones that are spread over fewer than ten atoms. The optical permittivity is from r²SCAN in VASP.", "check_against_measurements": {"summary": "Barriers for holes were compared with 18 photoemission values from three groups, mostly of simple oxides on GaN. A change of insulator within one group's values was 0.63 eV off, against 1.03 eV for predicting no change, but among the metal oxides alone it was hardly better than predicting no change. Barriers for electrons failed the same check (1.6 eV off, no better than no change), and oxynitrides, the interface's own dipole and the other properties are unchecked.", "properties": {"barrier for holes": {"bar": "missed, with an error in a change of 0.63 eV, where 0.5 was allowed and predicting no change gives 1.03", "least_change_taken_as_resolved": "0.65 eV"}}, "failed": {"barrier for electrons": "an error in a change of 1.63 eV, against a bar of 0.50 and 1.60 for predicting no change"}}, "known_limit": "Against 12 measured cases on GaN and SiC, ten of this method's conduction edges were within about 0.8 eV, as often high as low. MgO's was about 3 eV too low, and that of an oxide of Al and Ti 1.5 eV too high. So a change in the barrier for electrons between insulators was no better than predicting none. Where our DFT code holds a lanthanide's 4f shell in the core, it uses pslibrary's PAW files with an added f projector. That projector was set by agreement with VASP, so a repeat in VASP isn't wholly independent.", "caveats": ["The learned potential treated Sm as Y. DFT has Sm with its 4f shell in the core, so the edges leave out any 4f levels.", "By our own rule, a cell is partly crystallised if its cations' strongest Bragg peak is over half a perfect crystal's. Glassy ones have 0.15 to 0.4 of it, and some lie between.", "The hybrid's gaps of these glasses can miss those of real films by about 2 eV either way. Silica's is 9.9 eV against a measured 8.9 (Afanas'ev and Stesmans, 2000), and MgO's barriers on GaN are 2.3 eV for holes and 0.1 for electrons, against a measured 1.2 and 2.8 (Supardan and colleagues, 2019)."], "quench_ps": 13.8, "partly_crystallised": false, "density_g_cm3": 6.747, "optical_permittivity_zz": 4.068, "gap_ev": {"r2scan": 3.714, "hse06": 4.676, "dielectric_dependent_pbe0": 5.374, "dielectric_dependent_pbe0_with_vibrations": 5.165}, "cations": {"Sm": {"anions_around": 6.0, "median_bond_angstrom": 2.352}, "Zr": {"anions_around": 6.0, "median_bond_angstrom": 2.138}}, "largest_force_left_ev_angstrom": 0.012, "structure_from_learned_potential": {"lattice_angstrom": [[11.379, 0.0, 0.0], [0.0, 11.379, 0.0], [0.0, 0.0, 11.379]], "sites_fractional": [["O", 0.1384, 0.5154, 0.157], ["O", 0.5497, 0.4674, 0.7928], ["O", 0.3596, 0.4213, 0.1452], ["O", 0.8411, 0.0349, 0.6863], ["Sm", 0.9427, 0.532, 0.8262], ["Zr", 0.9533, 0.8216, 0.7196], ["O", 0.5611, 0.0461, 0.5088], ["Sm", 0.871, 0.3929, 0.387], ["Sm", 0.4065, 0.8276, 0.8234], ["O", 0.8638, 0.144, 0.9559], ["O", 0.8545, 0.95, 0.2007], ["Sm", 0.4989, 0.0894, 0.6845], ["O", 0.498, 0.7098, 0.7002], ["O", 0.0192, 0.3197, 0.4811], ["O", 0.9248, 0.8541, 0.5486], ["Sm", 0.4171, 0.7266, 0.5125], ["Zr", 0.5011, 0.3168, 0.8749], ["O", 0.8934, 0.4851, 0.2085], ["Sm", 0.4144, 0.0114, 0.374], ["Sm", 0.1488, 0.2295, 0.3827], ["O", 0.8783, 0.7602, 0.3434], ["O", 0.8192, 0.233, 0.2831], ["Sm", 0.2435, 0.1595, 0.076], ["O", 0.9564, 0.3285, 0.7524], ["Sm", 0.0128, 0.6341, 0.2603], ["Sm", 0.0278, 0.3755, 0.0854], ["Sm", 0.6589, 0.6417, 0.8038], ["O", 0.473, 0.2803, 0.6792], ["Sm", 0.5239, 0.3273, 0.1672], ["O", 0.3365, 0.3913, 0.8734], ["O", 0.5968, 0.1404, 0.2172], ["Zr", 0.7117, 0.8416, 0.297], ["O", 0.7689, 0.4833, 0.7504], ["Sm", 0.8437, 0.6676, 0.517], ["Sm", 0.2343, 0.854, 0.1079], ["Sm", 0.1563, 0.3225, 0.7915], ["Sm", 0.7877, 0.114, 0.1351], ["O", 0.3163, 0.6729, 0.1297], ["Sm", 0.584, 0.5299, 0.3808], ["O", 0.0496, 0.7857, 0.1344], ["O", 0.2515, 0.4116, 0.3918], ["Sm", 0.9516, 0.9402, 0.3781], ["Sm", 0.5088, 0.7109, 0.1293], ["Sm", 0.2664, 0.5329, 0.9958], ["Sm", 0.7946, 0.3006, 0.8649], ["O", 0.3282, 0.8935, 0.4828], ["O", 0.5973, 0.9395, 0.7516], ["O", 0.1027, 0.4722, 0.9147], ["O", 0.1757, 0.9954, 0.9977], ["O", 0.7732, 0.7598, 0.6916], ["O", 0.6327, 0.1892, 0.8154], ["O", 0.4894, 0.5026, 0.5505], ["O", 0.6822, 0.9802, 0.0315], ["O", 0.9959, 0.6508, 0.6782], ["O", 0.971, 0.5544, 0.4368], ["Sm", 0.3832, 0.336, 0.5147], ["Sm", 0.0472, 0.0558, 0.8738], ["O", 0.3126, 0.1533, 0.4715], ["O", 0.7676, 0.9877, 0.4082], ["Sm", 0.712, 0.9144, 0.585], ["O", 0.0625, 0.0705, 0.4663], ["O", 0.4218, 0.8608, 0.0153], ["O", 0.1163, 0.2359, 0.1997], ["O", 0.1161, 0.2282, 0.9548], ["Zr", 0.2874, 0.5433, 0.2678], ["O", 0.1155, 0.149, 0.7089], ["O", 0.9079, 0.9032, 0.8848], ["O", 0.5418, 0.3302, 0.3799], ["O", 0.722, 0.7277, 0.1622], ["O", 0.276, 0.6512, 0.597], ["O", 0.8416, 0.6575, 0.9366], ["O", 0.601, 0.5037, 0.1969], ["O", 0.541, 0.8859, 0.25], ["O", 0.3209, 0.0164, 0.2001], ["O", 0.1772, 0.6457, 0.361], ["O", 0.6303, 0.3546, 0.9991], ["Sm", 0.9447, 0.1907, 0.608], ["Sm", 0.6477, 0.3997, 0.6267], ["O", 0.4347, 0.1943, 0.017], ["O", 0.7393, 0.5043, 0.4846], ["O", 0.3481, 0.9907, 0.734], ["Sm", 0.7426, 0.5338, 0.0717], ["O", 0.2428, 0.4126, 0.6395], ["Sm", 0.6743, 0.1719, 0.3997], ["Sm", 0.2052, 0.0054, 0.6045], ["Sm", 0.1404, 0.5394, 0.5267], ["Sm", 0.5066, 0.0174, 0.0918], ["O", 0.5893, 0.6416, 0.9771], ["O", 0.3116, 0.664, 0.8652], ["O", 0.4339, 0.6388, 0.3332], ["O", 0.0999, 0.9113, 0.7358], ["Sm", 0.7407, 0.0156, 0.8541], ["O", 0.6574, 0.7586, 0.4505], ["O", 0.7679, 0.2657, 0.541], ["Sm", 0.876, 0.8143, 0.0528], ["Sm", 0.3752, 0.5426, 0.726], ["O", 0.8723, 0.4179, 0.9816]]}, "structure_after_r2scan": {"lattice_angstrom": [[11.693, 0.035, 0.16], [0.035, 11.505, 0.058], [0.16, 0.058, 11.75]], "sites_fractional": [["O", 0.1385, 0.5136, 0.1606], ["O", 0.552, 0.4669, 0.7969], ["O", 0.3531, 0.4167, 0.1512], ["O", 0.841, 0.0271, 0.6814], ["Sm", 0.9452, 0.5376, 0.8244], ["Zr", 0.9467, 0.831, 0.7108], ["O", 0.5588, 0.048, 0.5121], ["Sm", 0.8742, 0.3904, 0.3885], ["Sm", 0.4048, 0.8295, 0.8281], ["O", 0.8635, 0.14, 0.9494], ["O", 0.844, 0.9486, 0.203], ["Sm", 0.4917, 0.0925, 0.6857], ["O", 0.4978, 0.7099, 0.701], ["O", 0.0244, 0.3222, 0.481], ["O", 0.9221, 0.8583, 0.5436], ["Sm", 0.4227, 0.7259, 0.5125], ["Zr", 0.5047, 0.3161, 0.876], ["O", 0.8921, 0.4844, 0.2081], ["Sm", 0.4189, 0.0138, 0.372], ["Sm", 0.1544, 0.2303, 0.3795], ["O", 0.8732, 0.7624, 0.3464], ["O", 0.8266, 0.226, 0.2836], ["Sm", 0.2482, 0.162, 0.0721], ["O", 0.9606, 0.3325, 0.7511], ["Sm", 0.0096, 0.6365, 0.258], ["Sm", 0.0264, 0.3742, 0.0859], ["Sm", 0.6567, 0.6433, 0.8049], ["O", 0.4705, 0.2877, 0.6836], ["Sm", 0.5209, 0.3276, 0.1653], ["O", 0.3399, 0.385, 0.8772], ["O", 0.6002, 0.1405, 0.2155], ["Zr", 0.7128, 0.8393, 0.2994], ["O", 0.7721, 0.4868, 0.7475], ["Sm", 0.8434, 0.6674, 0.5206], ["Sm", 0.2343, 0.8552, 0.1172], ["Sm", 0.1563, 0.3208, 0.7921], ["Sm", 0.7868, 0.1162, 0.1321], ["O", 0.3163, 0.6692, 0.1332], ["Sm", 0.5882, 0.5317, 0.3774], ["O", 0.0443, 0.7965, 0.137], ["O", 0.2529, 0.4166, 0.3941], ["Sm", 0.9488, 0.9449, 0.3732], ["Sm", 0.5097, 0.7098, 0.1353], ["Sm", 0.2669, 0.5291, 0.9991], ["Sm", 0.7955, 0.302, 0.8623], ["O", 0.3301, 0.8936, 0.4791], ["O", 0.5887, 0.9414, 0.7569], ["O", 0.102, 0.4715, 0.9183], ["O", 0.1862, 0.9926, 0.9956], ["O", 0.7731, 0.7663, 0.6965], ["O", 0.6305, 0.1933, 0.8126], ["O", 0.4945, 0.5048, 0.5509], ["O", 0.6891, 0.9715, 0.0314], ["O", 0.991, 0.6604, 0.6736], ["O", 0.971, 0.5552, 0.4348], ["Sm", 0.3845, 0.3388, 0.515], ["Sm", 0.0516, 0.0483, 0.876], ["O", 0.3149, 0.1543, 0.4716], ["O", 0.7625, 0.9843, 0.407], ["Sm", 0.7045, 0.9131, 0.5839], ["O", 0.0621, 0.0735, 0.4687], ["O", 0.4212, 0.859, 0.0208], ["O", 0.1177, 0.2332, 0.1983], ["O", 0.1143, 0.224, 0.9567], ["Zr", 0.2845, 0.5448, 0.2679], ["O", 0.1145, 0.1456, 0.7113], ["O", 0.9066, 0.9001, 0.8781], ["O", 0.5455, 0.3319, 0.3789], ["O", 0.7228, 0.7243, 0.1705], ["O", 0.2779, 0.6505, 0.5956], ["O", 0.8408, 0.6557, 0.9407], ["O", 0.5918, 0.5063, 0.192], ["O", 0.5463, 0.8852, 0.2514], ["O", 0.3222, 0.0191, 0.2015], ["O", 0.1744, 0.6469, 0.3554], ["O", 0.629, 0.3549, 0.9962], ["Sm", 0.9492, 0.1891, 0.6081], ["Sm", 0.6494, 0.3991, 0.6279], ["O", 0.4424, 0.1952, 0.0142], ["O", 0.7407, 0.5029, 0.4836], ["O", 0.3414, 0.9889, 0.7321], ["Sm", 0.7433, 0.5331, 0.0723], ["O", 0.2441, 0.4136, 0.64], ["Sm", 0.6761, 0.1721, 0.399], ["Sm", 0.203, 0.9997, 0.6006], ["Sm", 0.1404, 0.5406, 0.5253], ["Sm", 0.5111, 0.0152, 0.0903], ["O", 0.5937, 0.6479, 0.9802], ["O", 0.3131, 0.6622, 0.8665], ["O", 0.4276, 0.6321, 0.3345], ["O", 0.0948, 0.9072, 0.732], ["Sm", 0.7391, 0.013, 0.8502], ["O", 0.6544, 0.7572, 0.4492], ["O", 0.7722, 0.2639, 0.5383], ["Sm", 0.8692, 0.8174, 0.0506], ["Sm", 0.3765, 0.5394, 0.727], ["O", 0.8717, 0.4143, 0.9815]]}, "run_times": ["r²SCAN and HSE06 on the channel's crystal in our DFT code (8 atoms): 8 s on 16 vCPUs (Intel Xeon).", "melt, quench and vibrations of the glass with PET-MAD, 6 runs (97 atoms): 1,424 to 1,512 s each on 4 vCPUs (AMD EPYC).", "r²SCAN relaxation of the glass in our DFT code, 6 runs (97 atoms): 124 to 376 s each on 16 vCPUs (AMD EPYC, Intel Xeon).", "levels of the glass in our DFT code, once with HSE06 and twice with dielectric-dependent PBE0, 6 runs (97 atoms): 243 to 1,049 s each on 16 vCPUs (AMD EPYC, Intel Xeon).", "melt and quench of the insulator on the channel with PET-MAD, 10 runs (269 atoms): 1,135 to 3,112 s each on 16 vCPUs (AMD EPYC).", "r²SCAN relaxation of the stack in our DFT code, 10 runs (365 atoms): 235 to 446 s each on 16 vCPUs (AMD EPYC)."]}